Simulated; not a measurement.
{"formula": "Bi3AsTe3S3", "space_group": "R3m", "property": "dielectric response", "method": {"name": "r²SCAN perturbation theory for the field, and r²SCAN+rVV10 finite displacements for the vibrations, at 0 K", "program": "dft", "known_error": "In our tests against measurements, in r²SCAN, electronic permittivities were typically 5% off (81 crystals)."}, "notes": ["The remaining notes are on the crystal's structure and ground state.", "Without spin–orbit coupling, the gap in r²SCAN+rVV10 of a compound of Pb, Bi or Po can be far wider than the real one, as it is in PbTe and Bi₂Te₃.", "With spin–orbit coupling a gap in r²SCAN+rVV10 is usually too narrow, so it needn't be nearer the real one than the gap without."], "caution": "Some of these results are doubtful; see the notes after them.", "values": {"static_permittivity": null, "electronic_permittivity": null, "ionic_permittivity": null, "refractive_index": null, "principal_refractive_indices": null, "birefringence": null, "reflectance_below_the_gap": null, "electronic_polarisability_Å3_per_formula_unit": null, "static_permittivity_tensor": null, "electronic_permittivity_tensor": null, "born_charges_e": null, "infrared_active_frequencies_cm-1": null, "permittivity_that_each_adds": null, "other_optical_frequencies_cm-1": null, "highest_polar_longitudinal_frequency_cm-1": null}, "structure": {"cell": {"a": 4.109, "c": 58.888}, "sites": [["Bi", "3a", 0, 0, 0], ["Bi", "3a", 0, 0, 0.1049], ["Bi", "3a", 0, 0, 0.4996], ["As", "3a", 0, 0, 0.6104], ["Te", "3a", 0, 0, 0.1977], ["Te", "3a", 0, 0, 0.4072], ["Te", "3a", 0, 0, 0.9176], ["S", "3a", 0, 0, 0.3034], ["S", "3a", 0, 0, 0.6905], ["S", "3a", 0, 0, 0.8029]], "relaxed_in": "r²SCAN+rVV10", "starting_structure": "a calculated one, made by putting other elements into a structure from the Materials Project or the Crystallography Open Database and relaxing it with the learned potential PET-OMat"}, "ground_state": {"method": "r²SCAN+rVV10", "program": "dft", "energy_above_hull_meV_per_atom": 39, "magnetic_order": "none"}, "notes_on_the_results": {"notes": ["The numbers that follow are only as calculated, and are too unsure to count as results. In r²SCAN+rVV10 the least direct gap is only 0.28 eV, under our limit of 0.3 eV, below which the response to a field may not be converged.", "Electronic permittivity ε∞, with the ions held: 23.01 in the plane of a and b and 13.96 along c, with a mean of 19.99. Well below the gap and above the vibrations, the mean gives a refractive index of 4.472, and the birefringence is 1.060, with the lower index for a field along c. The least direct gap is only 0.28 eV in r²SCAN+rVV10, whose gaps are usually too narrow, and spin–orbit coupling is left out, so the electronic permittivity and the figures that follow from it may be far off.", "Born charges in e, as means over directions, with their range over an element's sites: Bi +4.64 to +5.86, As +5.03, Te −2.69 to −1.54, S −5.45 to −3.82.", "The static permittivity is too unsure to count as a result. A polar vibration, at 8 cm⁻¹, is too near zero to tell whether the crystal would distort, since for such a vibration a real frequency under 20 cm⁻¹ can't be told from an imaginary one. As calculated, the static permittivity would be 1022 in the plane of a and b and 18.5 along c, with a mean of 687. The polar vibrations' mean frequency, weighted by what each adds and taken over inverse squares, is only roughly 10 cm⁻¹.", "Optical vibrations at Γ, without the longitudinal shift, run from 8 to 247 cm⁻¹, and number 27. The lowest optical vibration's kinetic energy is 37% Bi, 34% As and 27% Te, and the highest one's 87% S. With the field that a long polar wave brings, the highest frequency in any direction is 247 cm⁻¹.", "Spin–orbit coupling closes the gap in r²SCAN+rVV10, so these values, which leave it out, may be far off."]}, "run_times": {"this_property": ["r²SCAN+rVV10 finite-difference Γ-point phonons with their ground state, 2 runs (10 atoms): 2.3 min (529 k-points) and 2.6 min (169 k-points) on 16 vCPUs.", "r²SCAN DFPT permittivity and Born charges with their ground state (10 atoms, 169 k-points, 2,700-point k-mesh for the density and further k-points of its own for the field's response): 2.8 min on 16 vCPUs (Intel Xeon).", "Together these used 2.1 vCPU-hours."]}}